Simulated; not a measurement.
{"formula": "TaVMn2", "space_group": "P4/mmm", "property": "relaxed structure and formation energy", "method": {"name": "r²SCAN", "program": "dft", "known_error": "On alloys and other crystals with few anions or none in our tests, it missed measured formation enthalpies by 0.05 eV per atom and volumes by 1.5% on average. Its competing phases and elements may have used any of our builds. Put on one zero, their energies agreed within 0.13 meV per atom in nine of ten, but about one magnetic run in fifty ended in another state."}, "notes": ["A learned potential took the relaxation's first steps, and DFT finished it. No distortion of lower symmetry was looked for, except any that an order of spins or orbitals brings, so the crystal may be unstable against one.", "The values with spin–orbit coupling rest on a further run, with no atom moved. All the others leave it out.", "The hull is built from a list of measured and predicted phases of these elements, in the same method. Most of those were relaxed by a learned potential and then loosely by DFT, which in a few left the potential's cell as it was.", "In our tests the cohesive energies of 22 transition metals missed by 0.4 eV per atom on average, and a compound carries its elements' errors in proportion.", "The states at the Fermi level are averaged over about 0.1 eV.", "The formation energy is relative to bcc Ta, bcc V and antiferromagnetic δ-Mn (lower in r²SCAN than its usual form).", "Our list of phases has no other structure of this formula, so none was compared."], "structure": {"cell": {"a": 2.958, "c": 5.909}, "sites": [["Ta", "1a", 0, 0, 0], ["V", "1b", 0, 0, 0.5], ["Mn", "2h", 0.5, 0.5, 0.2628]], "relaxed_in": "r²SCAN", "before_relaxation": {"source": "a calculated one from the Alexandria database", "space_group": "P4/mmm", "cell": {"a": 2.975, "c": 5.95}, "sites": [["Ta", "1a", 0, 0, 0], ["V", "1b", 0, 0, 0.5], ["Mn", "2h", 0.5, 0.5, 0.2634]]}}, "values": {"formation_energy_eV_per_atom": -0.089, "energy_above_hull_meV_per_atom": 88, "cohesive_energy_eV_per_atom": 4.86, "band_gap_eV": 0.0, "states_at_fermi_level_per_eV_per_atom": 0.25, "unenhanced_sommerfeld_coefficient_mJ_per_K2_per_mol_of_atoms": 0.58, "density_g_per_cm3": 10.98, "volume_Å3_per_atom": 12.92, "magnetic_order": "none", "formation_energy_with_spin_orbit_eV_per_atom": -0.096, "band_gap_with_spin_orbit_eV": 0.0, "states_at_fermi_level_with_spin_orbit_per_eV_per_atom": 0.23, "dimensions_of_bonding": 3, "is_polar": false, "nearest_neighbours_Å": {"V–Mn": 2.52, "Ta–Mn": 2.61}, "neighbours": {"Ta": "8 Mn at 2.61 Å, 2 V at 2.95 Å and 4 Ta at 2.96 Å", "V": "8 Mn at 2.52 Å, 2 Ta at 2.95 Å and 4 V at 2.96 Å", "Mn": "4 V at 2.52 Å, 4 Ta at 2.61 Å and 5 Mn (1 at 2.80 and 4 at 2.96 Å)"}, "lowest_mixture_of_other_formulas": [{"formula": "TaMn", "space_group": "Pm-3m", "share_of_atoms": 0.5, "formation_energy_eV_per_atom": -0.131, "structure_is_by_analogy": true}, {"formula": "VMn", "space_group": "Pm-3m", "share_of_atoms": 0.5, "formation_energy_eV_per_atom": -0.224, "structure_is_from": "the Materials Project"}], "energy_above_that_mixture_meV_per_atom": 88}, "notes_on_the_results": {"notes": ["This is the lowest state found from 15 collinear starts. With the two compared states relaxed and with the full k-points, the best magnetic state is ferrimagnetic, with moments of up to 2.2 μB, and lies 21 meV per V or Mn atom higher.", "Its electrons could fill whole bands, but these overlap the next by at least 1.46 eV."]}, "run_times": {"relaxation_and_ground_state": ["The learned potential PET-OMat, first guess at the structure, which DFT may not use (4 atoms): 9 s on 4 vCPUs (AMD EPYC).", "r²SCAN single point, 13 runs: from 5 s (4 atoms, 576 k-points, light settings) to 16 s (8 atoms, 288 k-points, spin-polarised, light settings) on 4 vCPUs (AMD EPYC), summing to 2.3 min.", "r²SCAN relaxation, 3 runs (4 atoms, spin-polarised): from 16 s (810 k-points, 5 steps) to 19 s (576 k-points, 9 steps) on 4 vCPUs (AMD EPYC), summing to 52 s.", "r²SCAN relaxation, 2 runs (4 atoms, 3,872 k-points): 12 s (6 steps) and 25 s (spin-polarised, 8 steps) on 16 vCPUs (AMD EPYC).", "r²SCAN single point, 4 runs (spin-polarised, light settings): from 13 s (4 atoms, 512 k-points) to 1.9 min (8 atoms, 256 k-points) on 4 vCPUs (AMD EPYC), summing to 3.3 min.", "r²SCAN single point with band energies (4 atoms, 968 k-points, bands at 364 k-points): 10 s on 4 vCPUs (AMD EPYC).", "r²SCAN single point with density of states (4 atoms, 2,744 k-points): 11 s on 4 vCPUs (AMD EPYC).", "r²SCAN+SOC single point with density of states (4 atoms, 2,744 k-points): 13 s on 16 vCPUs (AMD EPYC).", "Together these used 41 vCPU-minutes."]}}